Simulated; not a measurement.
{"formula": "PtGeSe4", "space_group": "C2/m", "property": "electric field gradients and quadrupole couplings", "method": {"name": "r²SCAN+rVV10", "program": "dft", "known_error": "In our tests on 74 crystals, 83 quadrupole couplings of various elements lay typically 10% from the measured ones, and within 25% four times in five, though small ones can be far off."}, "notes": ["The gradients are for atoms at rest. Vzz is the tensor's principal value of largest size. A coupling is the size of eQVzz/h, for the isotope's tabulated quadrupole moment Q (Stone, IAEA, INDC(NDS)-0833, 2021). A site's number counts its element's sites in the structure's order.", "Spin–orbit coupling is left out, which can move the gradients at and beside Pt. In our tests it moved some heavy elements' by next to nothing, and Bi's in Bi₂Se₃ by over half."], "caution": "Some of these results are doubtful; see the notes after them.", "structure": {"cell": {"a": 11.786, "b": 3.66, "c": 6.29, "beta": 100.46}, "sites": [["Pt", "2a", 0, 0, 0], ["Ge", "2d", 0, 0.5, 0.5], ["Se", "4i", 0.124, 0, 0.368], ["Se", "4i", 0.382, 0, 0.1223]], "relaxed_in": "r²SCAN+rVV10", "starting_structure": "a calculated one from the Alexandria database"}, "values": {"sites": {"Pt": {"Vzz_1e21_V_per_m2": null}, "Ge": {"Vzz_1e21_V_per_m2": -2.87, "asymmetry": 0.48, "Vzz_axis": "along c", "isotope": "73Ge", "quadrupole_coupling_size_MHz": 13.6, "highest_NQR_line_MHz": 2.22}, "Se1": {"Vzz_1e21_V_per_m2": -12.5, "asymmetry": 1.0}, "Se2": {"Vzz_1e21_V_per_m2": -12.5, "asymmetry": 0.09}}}, "ground_state": {"method": "r²SCAN+rVV10", "program": "dft", "energy_above_hull_meV_per_atom": 0, "magnetic_order": "none"}, "notes_on_the_results": {"notes": ["In 10²¹ V/m², Vzz comes out as +4.1 (asymmetry 0.45) at Pt. That isn't given as a value, since it's what is left of large parts that cancel, on which our codes have disagreed.", "By Löwdin's projections, Ge's p orbital along the axis of Vzz holds 0.78 electrons, and the two across it 0.75 each on average. These counts move charge from anions to cations, so they compare only between sites with like neighbours, and to about 0.03 electron. In our tests an imbalance of under 0.2 electron followed the gradient poorly.", "Where the asymmetry is near 1, Vzz's sign and axis say little.", "The remaining notes are on the crystal's structure and ground state.", "At its size, the gap in r²SCAN+rVV10 is typically 20 to 40% too narrow, by our tests, and can be under half the real one."]}, "run_times": {"this_property": ["r²SCAN+rVV10 single point with electric field gradients (6 atoms, 288 k-points): 15 s on 4 vCPUs (AMD EPYC).", "r²SCAN+rVV10 single point (6 atoms, 288 k-points): 22 s on 4 vCPUs (AMD EPYC).", "Together these used 2.5 vCPU-minutes."]}}